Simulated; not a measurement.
{"formula": "Ca5Sn2Bi", "space_group": "I4/mcm", "property": "Bader charges", "method": {"name": "r²SCAN, with Bader's analysis of the density", "program": "our DFT code", "known_error": "In our tests on over 100 crystals, our DFT code's and VASP's mean charges of an element differed by 0.01 e in the median, and by about 0.3 e at most, in perchlorates, where our DFT code's match a calculation with all the electrons."}, "notes": ["A Bader charge is not an oxidation state: in a salt it's usually smaller, and in an alloy it also counts how the atoms share the space.", "Our own script averages the atoms' charges, and gives any maximum of the density on a bond between two like atoms of a non-metal or metalloid to those atoms.", "The values leave out spin–orbit coupling.", "The remaining notes are on the crystal's structure and ground state.", "Without spin–orbit coupling, the gap in r²SCAN of a compound of Pb, Bi or Po can be far wider than the real one, as it is in PbTe and Bi₂Te₃.", "r²SCAN can choose the wrong magnetic order, or give one to a crystal that really has none."], "caution": "The crystal's structure or ground state is in some doubt; see the notes after the results.", "structure": {"cell": {"a": 8.178, "c": 15.223}, "sites": [["Ca", "4c", 0, 0, 0], ["Ca", "16l", 0.1671, 0.6671, 0.1439], ["Sn", "8h", 0.3727, 0.8727, 0], ["Bi", "4a", 0, 0, 0.25]], "relaxed_in": "r²SCAN", "starting_structure": "a calculated one from the Alexandria database"}, "values": {"mean_charges_e": {"Ca": 1.31, "Sn": -1.99, "Bi": -2.23}, "mean_basin_volumes_Å3": {"Ca": 17.3, "Sn": 48.6, "Bi": 63.1}, "electrons_outside_the_atoms_per_formula_unit": 0.36}, "ground_state": {"method": "r²SCAN", "program": "our DFT code", "energy_above_hull_meV_per_atom": 0, "magnetic_order": "antiferromagnetic"}, "notes_on_the_results": {"notes": ["The density has maxima away from the nuclei, whose 0.36 electrons per formula unit belong to no atom.", "The basins leave out 3% of the cell, where the density is under 0.001 electrons per bohr³ or belongs to no atom.", "The remaining notes are on the crystal's structure and ground state.", "Each spin is spread over several atoms or lies between them. The spin density's absolute value adds up to 0.86 μB per formula unit, and the moments within atomic spheres, without their signs, to 0.18. The state that counts as parallel spins has a net moment of 0.95 μB per formula unit.", "The ground state's band edges weren't searched for again with spin–orbit coupling, so its gap with that may be too wide."]}, "run_times": {"this_property": ["Our DFT code, r²SCAN single point with Bader charges (32 atoms, 108 k-points, spin-polarised): 2.4 min on 16 vCPUs (Intel Xeon)."]}}